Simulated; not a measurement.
{"formula": "Mg2TiCo5B2", "space_group": "P4/mbm", "property": "orbital make-up of the electronic states", "method": {"name": "r²SCAN, with Löwdin's projections of the states", "program": "our DFT code", "known_error": "In our tests on 61 crystals, our DFT code and VASP agreed within 0.05 eV on a centre and 1 point on a share nine times in ten, but another choice of orbitals often changes a share by 10 to 60% of itself, and typically moves a centre by 0.1 eV, or by 0.3 for an early metal's d and 0.7 for a metal's p."}, "notes": ["Our DFT code projects the states on free atoms' orbitals, made orthogonal by Löwdin's method, and our own script averages over energy, so counts and shares are approximate.", "A shell's centre is the mean energy of the middle 80% of its filled states, over all its element's atoms, and its marks are the means around their 10% and 90% points. Its count includes its share of the bonds, so a formally empty shell has one too.", "Energies are from the Fermi level, and states are counted down to −12 eV, or −17 for Ti 3d and B 2p. A shell may have gaps between its marks, so its centre is a mean and needn't be a level. Weight in a distant band can pull a mark far out, and the centre too.", "Densities of states are of both spins, and are converged to about 5%, except beside narrow peaks and in dips. Those at the Fermi level are averaged over about 0.1 eV, so beside a steep edge they take in its tail.", "The rest of the states lies in shells that aren't named, such as most elements' outer s, or in no orbital, as between the atoms. Most metals' empty p shells aren't projected on, so their neighbours' counts and shares take in part of that weight.", "The remaining notes are on the crystal's structure and ground state.", "r²SCAN puts the magnetic metals Cr, Fe and Co too low in energy beside many of their compounds, so one that has been made can seem unstable, most of all where that element is among its competing phases."], "structure": {"cell": {"a": 8.784, "c": 2.799}, "sites": [["Mg", "4g", 0.1774, 0.6774, 0], ["Ti", "2a", 0, 0, 0], ["Co", "2c", 0, 0.5, 0.5], ["Co", "8j", 0.0685, 0.2224, 0.5], ["B", "4g", 0.3792, 0.8792, 0]], "relaxed_in": "r²SCAN", "starting_structure": "a calculated one from the Alexandria database"}, "values": {"filled_shells": {"Ti 3d": {"electrons_per_atom": 3.0, "centre_eV": -2.17, "lower_mark_eV": -3.7, "upper_mark_eV": -0.7}, "Co 3d": {"electrons_per_atom": 8.0, "centre_eV": -1.78, "lower_mark_eV": -3.9, "upper_mark_eV": -0.6}, "B 2p": {"electrons_per_atom": 2.8, "centre_eV": -4.23, "lower_mark_eV": -6.5, "upper_mark_eV": -1.4}}, "states_at_the_fermi_level_per_eV_per_atom": 0.33, "mean_states_per_eV_per_atom_in_ranges_from_the_fermi_level": {"−1.5 to 0 eV": 1.41, "−0.3 to 0 eV": 0.46, "0 to 0.3 eV": 0.27, "0 to 1.5 eV": 0.51}, "shares_at_the_fermi_level_percent": {"Co 3d": 64, "Ti 3d": 10, "B 2p": 9, "the rest": 17}, "states_at_the_fermi_level_per_eV_per_atom_of_its_element": {"Ti 3d": 0.32, "Co 3d": 0.41, "B 2p": 0.15}}, "ground_state": {"method": "r²SCAN", "program": "our DFT code", "energy_above_hull_meV_per_atom": 158, "magnetic_order": "none"}, "notes_on_the_results": {"notes": ["Within 1.5 eV of the Fermi level the density of states, per eV and atom and averaged over about 0.1 eV, is highest (2.41) at −0.95 eV. It stays above half of that from −1.53 to −0.48 eV, which reaches beyond those 1.5 eV. Within 1.5 eV of the Fermi level it is lowest (0.27) at +0.15 eV."]}, "run_times": {"this_property": ["Our DFT code, r²SCAN single point with density of states (20 atoms, 208 k-points, 1,472-point k-mesh for the density of states): 57 s on 16 vCPUs (Intel Xeon)."]}}